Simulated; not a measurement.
{"formula": "YbRe2O8", "space_group": "P-3m1", "property": "relaxed structure and formation energy", "method": {"name": "r²SCAN+rVV10", "program": "our DFT code", "known_error": "On layered crystals in our tests, it missed measured formation enthalpies by 0.08 eV per atom and volumes by 1.9% on average. Its competing phases and elements may have used any of our builds. Put on one zero, their energies agreed within 0.13 meV per atom in nine of ten, but about one magnetic run in fifty ended in another state."}, "notes": ["The hull is built from a list of measured and predicted phases of these elements, in the same method. Most of those were relaxed by a learned potential and then loosely by DFT, which in a few left the potential's cell as it was.", "In our tests the cohesive energies of 22 transition metals missed by 0.4 eV per atom on average, and a compound carries its elements' errors in proportion.", "A label such as O1 counts that element's sites, in the structure's order.", "The formation energy is relative to fcc Yb, hcp Re and O₂ molecules.", "r²SCAN binds trivalent Yb too weakly, by about 0.6 eV for each Yb atom beyond its usual error, and divalent YbCl₂ by 0.4, in our tests against measurement.", "With spin–orbit coupling a gap in r²SCAN+rVV10 is usually too narrow, so it needn't be nearer the real one than the gap without."], "caution": "Some of these results are doubtful; see the notes after them.", "structure": {"cell": {"a": 6.244, "c": 4.91}, "sites": [["Yb", "1a", 0, 0, 0], ["Re", "2d", "1/3", "2/3", 0.3462], ["O", "2d", "1/3", "2/3", 0.695], ["O", "6i", 0.1795, 0.8205, 0.2403]], "relaxed_in": "r²SCAN+rVV10", "before_relaxation": {"source": "a calculated one from the Open Quantum Materials Database", "space_group": "P-3", "cell": {"a": 5.959, "c": 5.835}, "sites": [["Yb", "1a", 0, 0, 0], ["Re", "2d", "1/3", "2/3", 0.3191], ["O", "2d", "1/3", "2/3", 0.6165], ["O", "6g", 0.1289, 0.3513, 0.2199]]}}, "values": {"formation_energy_eV_per_atom": -2.178, "energy_above_hull_meV_per_atom": 16, "cohesive_energy_eV_per_atom": 5.91, "band_gap_eV": 0.23, "gap_is_direct": false, "least_direct_gap_eV": 0.28, "density_g_per_cm3": 6.75, "volume_Å3_per_atom": 15.07, "magnetic_order": "none", "formation_energy_with_spin_orbit_eV_per_atom": -2.165, "band_gap_with_spin_orbit_eV": 0.0, "states_at_fermi_level_with_spin_orbit_per_eV_per_atom": null, "dimensions_of_bonding": 2, "is_polar": false, "nearest_neighbours_Å": {"Re–O": 1.71, "Yb–O": 2.27}, "neighbours": {"Yb": "6 O at 2.27 Å [YbO₆ octahedron, angles 85 to 95°]", "Re": "4 O (1 at 1.71 and 3 at 1.74 Å) [ReO₄ tetrahedron]", "O1": "1 Re at 1.71 Å", "O2": "1 Re at 1.74 Å and 1 Yb at 2.27 Å"}, "shortest_distances_of_other_pairs_Å": {"Re–Re": 3.91, "Yb–Re": 3.99}, "lowest_mixture_of_other_formulas": [{"formula": "YbRe3O12", "space_group": "P6_3/m", "share_of_atoms": 0.485, "formation_energy_eV_per_atom": -2.064, "structure_is_from": "the Materials Project"}, {"formula": "ReO3", "space_group": "Im-3", "share_of_atoms": 0.323, "formation_energy_eV_per_atom": -1.776, "structure_is_from": "the Materials Project"}, {"formula": "Yb6ReO12", "space_group": "R-3", "share_of_atoms": 0.192, "formation_energy_eV_per_atom": -3.225, "structure_is_by_analogy": true}], "energy_above_that_mixture_meV_per_atom": 16}, "notes_on_the_results": {"notes": ["DFT reaches this structure both by itself and after a learned potential has taken the relaxation's first steps. No distortion of lower symmetry was looked for, except any that an order of spins or orbitals brings, so the crystal may be unstable against one.", "The values with spin–orbit coupling rest on a further run, with no atom moved. All the others leave it out. In our tests on six compounds, our DFT code and VASP differed by 0.01 eV per atom on average in the coupling's effect on the formation energy. The states vary steeply with energy near the Fermi level, so their average can be far from the density at that level itself.", "With a gap as narrow as this crystal's, r²SCAN+rVV10 can put the wrong valley lowest, as it does in Ge.", "The crystal's relaxation began in space group P-3 with 11 atoms in the primitive cell, and ended within 0.03 Å of the higher symmetry of space group P-3m1.", "Through its 6 O, Yb shares corners with 6 Re. Through its 4 O, Re shares corners with 3 Yb.", "The strongest bonds, judged by their lengths, form layers, and the shortest contact between those is O–O at 3.14 Å.", "No lower state came from starting with parallel or opposed spins.", "The band gap is indirect, from M to A. The least direct gap lies at A. r²SCAN puts ytterbium's filled 4f states too high, so the real gap may be much wider than r²SCAN's.", "With spin–orbit coupling any gap is at most 0.01 eV."]}, "run_times": {"relaxation_and_ground_state": ["The learned potential PET-MAD, first guess at the structure, which DFT may not use (11 atoms): 13 s on 4 vCPUs (Intel Xeon).", "Our DFT code, r²SCAN+rVV10 single point, 10 runs: from 4 s (11 atoms, 80 k-points, light settings) to 15 s (22 atoms, 48 k-points, spin-polarised, light settings) on 4 vCPUs (AMD EPYC), summing to 84 s.", "Our DFT code, r²SCAN+rVV10 single point, 2 runs (22 atoms, spin-polarised, light settings): 8 s (48 k-points) and 9 s (40 k-points) on 16 vCPUs (AMD EPYC).", "Our DFT code, r²SCAN+rVV10 relaxation, 4 runs (11 atoms): from 6 s (252 k-points, 2 steps) to 11 s (4×4×4 k-mesh, 9 steps) on 16 vCPUs (AMD EPYC), summing to 34 s.", "Our DFT code, r²SCAN+rVV10 single point with band energies (11 atoms, 175 k-points, bands at 117 k-points): 7 s on 16 vCPUs (AMD EPYC).", "Our DFT code, r²SCAN+rVV10 single point with band energies, 2 runs (11 atoms, 175 k-points): 8 s (bands at 6 k-points) and 12 s (bands at 40 k-points) on 4 vCPUs (AMD EPYC).", "Our DFT code, r²SCAN+rVV10+SOC single point with band energies (11 atoms, 80 k-points, bands at 10 k-points): 7 s on 16 vCPUs (AMD EPYC).", "Our DFT code, r²SCAN+rVV10+SOC single point with density of states (11 atoms, 150 k-points, 1,200-point k-mesh for the density of states): 91 s on 16 vCPUs (AMD EPYC).", "Together these used 49 vCPU-minutes."]}}